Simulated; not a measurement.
{"what": "the Si 2p and O 1s XPS lines at a defect", "defect": "a dangling bond on Si, backed by three Si (a centre of the Pb family)", "place": "0.9 Å into the Si from interface 1, stretched Si(001) under SiO₂", "stack": "SiO₂ on stretched Si(001)", "series": ["XPS lines: the dangling bond left at site 106 in a stack of SiO₂ on Si(001) (model 3), and in stacks of the same bonding, by the stack's biaxial strain", "XPS lines: the dangling bonds of one stack, in a stack of SiO₂ on stretched Si(001)"], "model": "The clean cell has 208 atoms and is 11.1 × 11.1 Å in the plane. It repeats 18 Å of Si and 12 Å of amorphous SiO₂, with no vacuum. In the plane the Si is stretched by 1.5% from r²SCAN's lattice constant (a = 5.444 Å), and the oxide with it. The film is one small, fully bonded network of about 2.1 g/cm³, which stands in for the glass. The channel's atoms with one, two and three bonds to O number 2, 5 and 2 at interface 1, and 2, 5 and 0 at interface 2. The cell has the bonds of a model of SiO₂ on Si(001). That is one of 48 networks that were annealed by switching bonds under a model of springs, with six H atoms on chosen sorts of site. The learned potential PET-MAD relaxed the lowest, and r²SCAN chose among eight for a low energy, a clean gap, a small field in the channel and a usual density. The cell was aged until 47 anneals and pushes with PET-MAD proposed nothing that r²SCAN put 0.01 eV lower. r²SCAN then relaxed its atoms and its period. A real interface has many local structures, and this is only one. The disorder of so small a cell leaves a built-in field of about 0.5 V/nm in the film, in HSE06, which shifts its levels with depth.", "method": "XPS binding energies by ΔSCF in VASP 6.6.1, with plane waves to 420 eV and PAW potentials, in the screened hybrid HSE06, the meta-GGA r²SCAN and the GGA PBEsol, each self-consistent. A binding energy is the total energy with one core electron taken from one atom, less the ground state's, with the atoms held. The valence electrons relax about the hole. The hole is spherical and has no spin, and the other core electrons are frozen, so there are no multiplets, spin–orbit splittings, satellites or widths. The structures were relaxed beforehand in our DFT code's HSE06. The runs have the one k-point (¼, ¼, ¼). The electron leaves the cell, and the hole's periodic images are removed by this study's own solution of Komsa and Pasquarello's model, with the layers' calculated optical permittivities. That leaves a lone hole at its nearest interface, with the thick layer on each side going on for ever, and with any layer of under 8.5 Å between them as it is. No layer has free carriers. The defect has the lowest form that a search found near its site, from starts that were built by rule or proposed by learned potentials. It's named as it was built, and its bonds show what it became. Only a few of the added and near atoms have a hole. Most near ones were picked for a bond to an added atom or for the largest change of their potential in our DFT code, so they aren't typical. Each charge has the spin that a search for lower electronic states found in our DFT code, and keeps it with the hole. Of the charges that stayed at the defect, those given are up to three that HSE06 has lowest as the Fermi level crosses the gap of Si, with the one at its top, and the neutral one of a bare O vacancy. None under −4 was tried, and those over +4 only for some impurities and added protons. The defect's own images are removed by that model too, with static permittivities, and its cell is lined up with the clean stack at the far atoms. The PAW files are H, O and Si_GW. VASP's warning from BRMIX comes once, as a charged cell's run starts from neutral atoms' densities, and is harmless there. Where mixing didn't settle, a run went on by direct minimisation, and any error from FEXCP is that first try's.", "known_errors": "Against measurements, this study's HSE06 values (r²SCAN's at metals) were off on average by 0.32 eV (28.4%) in 55 shifts of atoms at interfaces or defects (with the right sign in 50 of the 51 of 0.3 eV or more), 0.33 eV (12.1%) in 16 shifts between layers (with the right sign in 16 of the 16 of 0.3 eV or more) and 0.42 eV (42% of a typical shift of 1 eV) in 38 lines counted from another element's or from a metal's Fermi level. Our marks are 25% with nine right signs in ten for each of the first two groups, and 0.5 eV for the third. By those, the first misses. Without GeO₂'s values, whose miss led us to change Ge's PAW file, the first group was 0.29 eV (26.6%) off, and the first misses. 49 more measured values have no calculated one. A measured peak's assignment to a bonding is itself often inferred, and some were measured on another shell, as Ga's and Ge's 3d. Of the shifts in the first two groups, Si's 36 were 0.20 eV (10.8%) off; O's 12 were 0.50 eV (32.1%) off. As a test of the frozen core, HSE06's shifts between gas molecules were set against all-electron ΔSCF in PySCF: Si 2p was, on average over 5 shifts, 0.26 eV (12%) too large; O 1s was, on average over 15 shifts, 0.02 eV (1%) off. In r²SCAN, a cell of twice the area moved six shifts in three clean stacks by up to 0.04 eV (4% of a shift of 1 eV), and a 4 × 4 mesh of k-points by up to 0.01. A shift between two layers includes this model's interface dipole. Its error can only be judged from the band offsets, which have the functional's own error too. Over this study's defects the size checks average 0.02, 0.03 and 0.07 eV at charges 0, ±1 and ±2 (about 9, 3 and 6% of the initial-state changes), though far-reaching forms have none. At ±3 and ±4, where few have one, the correction for the defect's images averages 0.4 eV (25%). No higher charge has one, so those are the least sure. ", "notes": ["An unpaired electron splits the lines of the atoms that it lies on, and the values are of the mean.", "No value is given where it wasn't run, as r²SCAN's hole had drawn electrons into an empty level. That is so in HSE06 for Si100 in charge 0.", "No value is given where the hole pulls an empty level under the filled ones, and draws electrons into it, which sudden photoemission need not do. That is so in r²SCAN and PBEsol for Si100 in charge 0."], "conventions": "A shift is positive where the binding energy is higher, and counts from a layer's mean line in the clean stack: Si 2p from that of the Si and O 1s from that of the amorphous SiO₂. A mean line is that of the layer's regular inner atoms, with their mean initial state and the mean screening of up to three of them. A shift's initial-state part is that of the core's Kohn–Sham level in the ground state, and its final-state part is the rest, which comes from how the hole is screened. Each binding energy is calculated as a difference from the same line in a gas, and put on an absolute scale by the measured Si 2p at 107.3 eV in SiH₄ (as given in Ozaki, arXiv:1607.05544, 2016) and O 1s at 539.9 eV in H₂O (as given in Huang, J. Chem. Theory Comput., 20, 7990, 2024). A shift uses no measured value. The valence edge of Si is its bulk's, at the layer's middle in the clean stack, in each functional's own bands, and a crystal's includes spin–orbit coupling. Its distance from this cell's last filled level is our DFT code's, with r²SCAN's for PBEsol. A measurement from the Fermi level is higher by that level's height over the edge. An IAO charge is an atom's charge in our DFT code's intrinsic atomic orbitals, in HSE06, without the hole. Atoms keep their numbers in the clean stack. A depth counts from the plane that divides two layers, which an interface's own atoms can lie on either side of. Both interfaces are stretched Si(001) under SiO₂. Added atoms follow the last. A change is an atom's binding energy with the defect, less its own in the clean stack. Places in Å count from the defect's centre, with z across the layers. A size check is what a cell of twice the area, relaxed again, would add to a line's initial-state part, going by the potential at that atom in our DFT code's HSE06. The values don't include it.", "mean_lines_of_the_clean_stack": [{"line": "Si 2p", "layer": "Si", "inner_atoms": 72, "of_which_a_hole_counts_in_the_mean": 1, "shift_eV": "the zero", "Si 2p binding energy from the valence edge of Si, eV": {"HSE06": 99.3, "r²SCAN": 99.43, "PBEsol": 99.75}, "standard_deviation_of_their_initial_state_shifts_in_PBEsol_eV": 0.08, "slope_of_the_layer's_initial_state_shifts_along_z_in_PBEsol_eV_per_nm": -0.02, "part of the line that is screening by the other layers, in the continuum model, eV": 0.02}, {"line": "Si 2p", "layer": "amorphous SiO₂", "inner_atoms": 16, "of_which_a_hole_counts_in_the_mean": 3, "shift_eV": {"HSE06": 4.2, "r²SCAN": 4.31, "PBEsol": 3.92}, "Si 2p binding energy from the valence edge of Si, eV": {"HSE06": 103.5, "r²SCAN": 103.74, "PBEsol": 103.68}, "standard_deviation_of_their_initial_state_shifts_in_PBEsol_eV": 0.25, "slope_of_the_layer's_initial_state_shifts_along_z_in_PBEsol_eV_per_nm": 0.74, "part of the line that is screening by the other layers, in the continuum model, eV": -0.21}, {"line": "O 1s", "layer": "amorphous SiO₂", "inner_atoms": 26, "of_which_a_hole_counts_in_the_mean": 3, "shift_eV": "the zero", "O 1s binding energy from the valence edge of Si, eV": {"HSE06": 532.43, "r²SCAN": 532.73, "PBEsol": 532.91}, "standard_deviation_of_their_initial_state_shifts_in_PBEsol_eV": 0.16, "slope_of_the_layer's_initial_state_shifts_along_z_in_PBEsol_eV_per_nm": 0.74, "part of the line that is screening by the other layers, in the continuum model, eV": -0.24}], "the_same_atoms_in_the_clean_stack": [{"atom": "Si100", "place": "0.9 Å into the Si from interface 1", "bonds_angstrom": {"H106": 1.49, "Si105": 2.311, "Si92": 2.338, "Si93": 2.378}, "iao_charge": 0.03, "Si 2p shift, eV": {"HSE06": -0.03, "r²SCAN": -0.01, "PBEsol": -0.06}, "parts_of_PBEsol's_shift_eV": {"initial_state": -0.38, "final_state": 0.32}}, {"atom": "O174", "place": "1.4 Å into the amorphous SiO₂ from interface 1", "bonds_angstrom": {"Si135": 1.625, "Si105": 1.654}, "bond_angles_degrees": [133], "iao_charge": -0.91, "O 1s shift, eV": {"HSE06": -0.85, "r²SCAN": -0.87, "PBEsol": -0.88}, "parts_of_PBEsol's_shift_eV": {"initial_state": -0.03, "final_state": -0.85}}], "with_the_defect": [{"charge": "0", "net_spin_moment_mu_B": 1, "hirshfeld_spins_in_dft's_HSE06": {"Si100": 0.58}, "Fermi levels at which our DFT code's HSE06 has it lowest of the charges that stayed at the defect, in eV over the valence edge of Si where that layer comes nearest, in a gap of 0.88 eV": [0.0, 0.79], "place": "0.9 Å into the Si from interface 1", "atoms_with_a_hole": [{"atom": "Si100", "which": "0.0 Å from the defect's centre", "place": "0.9 Å into the Si from interface 1", "bonds_angstrom": {"Si105": 2.302, "Si92": 2.324, "Si93": 2.359}, "bond_angles_degrees": [102, 114, 116], "iao_charge": -0.08, "size_check_eV": 0.01}, {"atom": "O174", "which": "3.1 Å from the defect's centre", "place": "1.4 Å into the amorphous SiO₂ from interface 1", "bonds_angstrom": {"Si135": 1.626, "Si105": 1.651}, "bond_angles_degrees": [132], "iao_charge": -0.91, "O 1s shift, eV": {"HSE06": -0.87, "r²SCAN": -0.9, "PBEsol": -0.93}, "parts_of_PBEsol's_shift_eV": {"initial_state": -0.04, "final_state": -0.89}, "change_eV": {"HSE06": -0.01, "r²SCAN": -0.03, "PBEsol": -0.05}, "parts_of_PBEsol's_change_eV": {"initial_state": -0.01, "final_state": -0.04}, "size_check_eV": 0.0}], "near_atoms_angstrom": {"Si100": [0.0, 0.0, 0.0], "Si105": [1.36, -1.06, 1.53], "Si92": [-1.27, -1.45, -1.3], "Si93": [1.55, 1.34, -1.17], "O174": [1.98, 0.22, 2.37], "O200": [0.77, -2.08, 2.67], "Si82": [0.14, 2.76, -2.43], "Si83": [-2.67, -0.15, -2.67], "Si84": [0.21, -2.74, -2.63], "Si103": [2.88, -2.5, 0.39], "O107": [-3.08, 2.18, -0.7], "Si87": [2.87, -0.06, -2.59], "Si99": [-2.32, -3.09, 0.06], "Si101": [3.27, 2.49, 0.06], "O190": [-3.1, -2.45, 1.34], "O208": [-1.09, -4.05, 0.58], "Si74": [-1.23, 1.36, -3.84]}, "PBEsol's initial-state changes of the near atoms' lines, with no hole, eV": {"Si100 2p": 0.13, "Si105 2p": 0.03, "Si92 2p": 0.02, "Si93 2p": 0.01, "O174 1s": -0.01, "O200 1s": 0.01, "Si82 2p": -0.01, "Si83 2p": 0.0, "Si84 2p": 0.01, "Si103 2p": 0.05, "O107 1s": 0.01, "Si87 2p": 0.0, "Si99 2p": 0.0, "Si101 2p": 0.0, "O190 1s": -0.01, "O208 1s": -0.01, "Si74 2p": 0.0}}, {"charge": "−1", "net_spin_moment_mu_B": 0, "Fermi levels at which our DFT code's HSE06 has it lowest of the charges that stayed at the defect, in eV over the valence edge of Si where that layer comes nearest, in a gap of 0.88 eV": [0.8, 0.88], "place": "0.7 Å into the Si from interface 1", "atoms_with_a_hole": [{"atom": "Si100", "which": "0.0 Å from the defect's centre", "place": "0.7 Å into the Si from interface 1", "bonds_angstrom": {"Si105": 2.313, "Si92": 2.36, "Si93": 2.4}, "bond_angles_degrees": [92, 102, 103], "iao_charge": -0.33, "Si 2p shift, eV": {"HSE06": -1.61, "r²SCAN": -1.56, "PBEsol": -1.4}, "parts_of_PBEsol's_shift_eV": {"initial_state": -1.47, "final_state": 0.07}, "change_eV": {"HSE06": -1.57, "r²SCAN": -1.56, "PBEsol": -1.33}, "parts_of_PBEsol's_change_eV": {"initial_state": -1.09, "final_state": -0.24}, "size_check_eV": -0.01}, {"atom": "O174", "which": "3.1 Å from the defect's centre", "place": "1.4 Å into the amorphous SiO₂ from interface 1", "bonds_angstrom": {"Si135": 1.615, "Si105": 1.675}, "bond_angles_degrees": [131], "iao_charge": -0.92, "O 1s shift, eV": {"HSE06": -1.58, "r²SCAN": -1.57, "PBEsol": -1.5}, "parts_of_PBEsol's_shift_eV": {"initial_state": -0.59, "final_state": -0.91}, "change_eV": {"HSE06": -0.72, "r²SCAN": -0.7, "PBEsol": -0.62}, "parts_of_PBEsol's_change_eV": {"initial_state": -0.57, "final_state": -0.05}, "size_check_eV": -0.02}], "near_atoms_angstrom": {"Si100": [0.0, 0.0, 0.0], "Si105": [1.53, -1.25, 1.2], "Si92": [-0.91, -1.63, -1.45], "Si93": [1.74, 1.0, -1.31], "O174": [2.27, -0.05, 2.1], "O200": [1.02, -2.32, 2.38], "O107": [-2.86, 2.0, -1.0], "Si82": [0.42, 2.47, -2.63], "Si83": [-2.37, -0.43, -2.87], "Si99": [-2.02, -3.31, -0.21], "O108": [-1.54, 3.73, 0.14], "O190": [-2.84, -2.71, 1.09], "Si135": [1.94, 0.54, 3.57], "Si103": [3.1, -2.72, 0.15], "Si84": [0.46, -2.98, -2.83], "Si101": [3.5, 2.21, -0.2], "Si87": [3.11, -0.3, -2.79]}, "PBEsol's initial-state changes of the near atoms' lines, with no hole, eV": {"Si100 2p": -1.09, "Si105 2p": -0.63, "Si92 2p": -0.52, "Si93 2p": -0.49, "O174 1s": -0.57, "O200 1s": -0.56, "O107 1s": -0.34, "Si82 2p": -0.37, "Si83 2p": -0.37, "Si99 2p": -0.39, "O108 1s": -0.34, "O190 1s": -0.37, "Si135 2p": -0.42, "Si103 2p": -0.4, "Si84 2p": -0.41, "Si101 2p": -0.36, "Si87 2p": -0.39}}], "agreement_of_the_functionals_on_the_changes": {"margin": 0.1, "all methods": {"on_each_atom's_sign": {"agree": 2, "disagree": 0, "too_close_to_tell": 1}, "on_each_pair's_order": {"agree": 3, "disagree": 0}}, "r²SCAN against HSE06": {"on_each_atom's_sign": {"agree": 2, "disagree": 0, "too_close_to_tell": 1}, "on_each_pair's_order": {"agree": 3, "disagree": 0}, "mean_difference": 0.00333, "mean_absolute_difference_as_percent_of_the_mean_size": 2.2, "mean_absolute_difference_in_changes_between_atoms_as_percent_of_their_mean_size": 2.6}, "PBEsol against HSE06": {"on_each_atom's_sign": {"agree": 2, "disagree": 0, "too_close_to_tell": 1}, "on_each_pair's_order": {"agree": 3, "disagree": 0}, "mean_difference": 0.1, "mean_absolute_difference_as_percent_of_the_mean_size": 16.5, "mean_absolute_difference_in_changes_between_atoms_as_percent_of_their_mean_size": 17.9}}, "median minutes for one hole on 32 CPUs, with each functional starting from the last one's orbitals": {"PBEsol": 2.9, "r²SCAN": 3.3, "HSE06": 11.1}, "run_times": ["single points of the ground state in VASP, in PBEsol, then r²SCAN, then HSE06, 3 runs (207 to 208 atoms): 1,031 to 3,402 s each on 32 vCPUs (AMD EPYC, Intel Xeon).", "single points with a core hole in VASP, in PBEsol, then r²SCAN, then HSE06, 12 runs (207 to 208 atoms): 694 to 2,143 s each on 32 vCPUs (AMD EPYC, Intel Xeon).", "single points with a core hole in VASP, in PBEsol, then r²SCAN (207 atoms): 1,824 s on 32 vCPUs (AMD EPYC)."]}